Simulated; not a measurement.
{"formula": "CuInTe2", "space_group": "P-4m2", "property": "Seebeck coefficient against doping and temperature", "of": {"carriers": "electrons"}, "method": {"name": "Boltzmann equation at a constant relaxation time, on HSE06's bands with spin–orbit coupling, as our own script fitted them to its levels and r²SCAN's", "program": "The DFT code and BoltzTraP2 26.3.1", "known_error": "In our tests on 16 doped crystals with gaps under 1 eV in r²SCAN, it missed 66 measured coefficients by 20 μV/K in the median, and nine in ten by under 70."}, "notes": ["BoltzTraP2 interpolated the bands from 219 k-points that symmetry leaves distinct, and misses further points near the edges by about 1 meV.", "The undoped values hang on the gap, and the coefficient above all on the assumption that electrons and holes have the same relaxation time. At 300 and 600 K they hold only for a perfect crystal, since a real one's defects can outnumber so few carriers. At 300 K the coefficient can be tens of μV/K off, since the sums count no state over 18 kT from the Fermi level.", "Each mass is that of one parabolic band with as many electrons and the same conductivity or Seebeck coefficient. Those are of the electrons alone, and count the undoped crystal's own among them.", "The values without an axis are for grains of all orientations side by side.", "While one sign of carrier conducts, the coefficient depends on how the relaxation time changes with energy, and not on its length. The second set of values has scattering in proportion to the density of states, which in doped crystals missed measurements by more, nearly always falling short, and sometimes had the wrong sign.", "Doping only moves the Fermi level in the static crystal's bands, which is crude at 10²¹ per cm³. Phonon drag and polarons are left out, and whether the crystal can be so doped or so heated isn't calculated.", "The remaining notes are on the crystal's structure and ground state.", "The ground state's two gaps alone don't show whether spin–orbit coupling has inverted the bands.", "r²SCAN+rVV10 puts Cu's and Ag's filled d levels too high, so such a compound's gap is typically 0.6 to 1.1 eV too narrow, and can close.", "With spin–orbit coupling a gap in r²SCAN+rVV10 is usually too narrow, unless the bands are inverted, so it needn't be nearer the real one than the gap without."], "caution": "Some of these results are doubtful; see the notes after them.", "values": {"net_doping_per_cm3": [1e+18, 1e+19, 1e+20, 1e+21], "seebeck_coefficient_microvolt_per_K": {"300 K": [-313, -154, -49, null], "600 K": [-428, -241, -95, null], "900 K": [-388, -300, -137, null]}, "seebeck_coefficient_with_scattering_by_density_of_states_microvolt_per_K": {"300 K": [-169, -73, -20, null], "600 K": [-312, -148, -44, null], "900 K": [-350, -207, -68, null]}, "seebeck_coefficient_by_axis_microvolt_per_K": {"a": {"300 K": [-313, -155, -50, null], "600 K": [-430, -243, -96, null], "900 K": [-393, -302, -138, null]}, "c": {"300 K": [-312, -151, -46, null], "600 K": [-424, -237, -92, null], "900 K": [-378, -296, -134, null]}}, "conductivity_over_relaxation_time_1e18_per_ohm_m_s": {"300 K": [0.2, 1.8, 14, null], "600 K": [0.17, 1.6, 13, null], "900 K": [0.2, 1.5, 13, null]}, "conductivity_over_relaxation_time_by_axis_1e18_per_ohm_m_s": {"a": {"300 K": [0.2, 1.8, 14, null], "600 K": [0.17, 1.6, 14, null], "900 K": [0.21, 1.5, 13, null]}, "c": {"300 K": [0.2, 1.7, 13, null], "600 K": [0.16, 1.6, 12, null], "900 K": [0.19, 1.4, 12, null]}}, "undoped_seebeck_coefficient_microvolt_per_K": {"300 K": -610, "600 K": -315, "900 K": -218}, "undoped_seebeck_coefficient_with_scattering_by_density_of_states_microvolt_per_K": {"300 K": -958, "600 K": -493, "900 K": -343}, "undoped_seebeck_coefficient_by_axis_microvolt_per_K": {"a": {"300 K": -615, "600 K": -326, "900 K": -228}, "c": {"300 K": -600, "600 K": -294, "900 K": -197}}, "undoped_conductivity_over_relaxation_time_1e18_per_ohm_m_s": {"300 K": 4.4e-06, "600 K": 0.0075, "900 K": 0.12}, "undoped_conductivity_over_relaxation_time_by_axis_1e18_per_ohm_m_s": {"a": {"300 K": 4.4e-06, "600 K": 0.0075, "900 K": 0.12}, "c": {"300 K": 4.3e-06, "600 K": 0.0074, "900 K": 0.12}}, "undoped_carriers_of_each_sign_per_cm3": {"300 K": 16000000000000.0, "600 K": 3.3e+16, "900 K": 5.8e+17}, "fermi_level_above_the_conduction_band_bottom_eV": {"300 K": [-0.01, 0.07, 0.25, null], "600 K": [-0.1, 0.03, 0.23, null], "900 K": [-0.21, -0.04, 0.21, null]}, "conductivity_mass_in_electron_masses": {"300 K": [0.14, 0.16, 0.2, null], "600 K": [0.17, 0.18, 0.21, null], "900 K": [0.19, 0.19, 0.22, null]}, "seebeck_mass_in_electron_masses": {"300 K": [0.24, 0.29, 0.35, null], "600 K": [0.3, 0.32, 0.36, null], "900 K": [0.34, 0.34, 0.39, null]}, "highest_power_factor_over_relaxation_time_1e10_W_per_m_K2_s": {"300 K": 4.3, "600 K": 12, "900 K": 26}, "doping_at_that_power_factor_per_cm3": {"300 K": 2e+19, "600 K": 6e+19, "900 K": 5e+20}, "seebeck_coefficient_at_that_power_factor_microvolt_per_K": {"300 K": -124, "600 K": -124, "900 K": -76}, "with_a_coefficient_of_at_least_100_microvolt_per_K": {"highest_power_factor_over_relaxation_time_1e10_W_per_m_K2_s": {"900 K": 24}, "doping_at_that_power_factor_per_cm3": {"900 K": 2e+20}, "seebeck_coefficient_at_that_power_factor_microvolt_per_K": {"900 K": -100}}, "gap_of_these_bands_eV": 0.63}, "structure": {"cell": {"a": 4.39, "c": 6.194}, "sites": [["Cu", "1a", 0, 0, 0], ["In", "1c", 0.5, 0.5, 0.5], ["Te", "2g", 0, 0.5, 0.217]], "relaxed_in": "r²SCAN+rVV10", "starting_structure": "a calculated one from the Materials Project"}, "ground_state": {"method": "r²SCAN+rVV10", "program": "dft", "energy_above_hull_meV_per_atom": 0, "magnetic_order": "none"}, "notes_on_the_results": {"notes": ["The bands are r²SCAN's, corrected by a fit to HSE06's own levels at 51 k-points. Near the edges the fit misses a point that is left out of it by about 5 meV, on average.", "The bands have a gap of 0.63 eV, against a gap of 0.19 eV in r²SCAN with spin–orbit coupling.", "Within 0.3 eV of their bottom, the conduction bands have minima at Γ (one valley) and at R (2 valleys, 0.04 eV higher). Valleys with a barrier of under 15 meV between them count as one.", "The undoped crystal's own electrons and holes change the coefficient by 10 μV/K or more up to 10¹⁸ per cm³ at 900 K, and the second set's often at heavier doping and lower temperature too. Those values hang on the gap, and on giving electrons and holes the same relaxation time.", "A null Seebeck coefficient at one doping is where the Fermi level would lie over 0.5 eV beyond the gap, which wasn't calculated.", "The highest power factor is sought among the dopings of 10¹⁷ to 10²¹ per cm³ that give the coefficient the carriers' own sign, and leave the Fermi level within 0.5 eV of the gap. At 900 K it is still rising at one of those limits. At 900 K its coefficient is under 100 μV/K in size, so the carriers' own conduction of heat would leave a poor thermoelectric."]}, "run_times": {"this_property": ["r²SCAN single point, 2 runs (4 atoms): 5 s (72 k-points) and 8 s (288 k-points) on 4 vCPUs (AMD EPYC).", "r²SCAN single point with band energies, 3 runs (4 atoms, 245 k-points): from 6 s (bands at 3 k-points) to 13 s (bands at 100 k-points) on 4 vCPUs (AMD EPYC), summing to 26 s.", "r²SCAN+SOC single point with band energies, 5 runs (4 atoms, 150 k-points): from 13 s (bands at 16 k-points) to 21 s (bands at 35 k-points) on 4 vCPUs (AMD EPYC), summing to 89 s.", "r²SCAN+SOC single point with band energies, 2 runs (4 atoms, 150 k-points): 13 s (bands at 76 k-points) and 14 s (bands at 86 k-points) on 16 vCPUs (AMD EPYC).", "Gaussian-process model of a hybrid's correction to the bands, 3 runs: 2 s each on 4 vCPUs (AMD EPYC), summing to 6 s.", "HSE06+SOC single point with band energies, 2 runs (4 atoms, 64 k-points, light settings): 64 s (bands at 20 k-points) and 71 s (bands at 16 k-points) on 16 vCPUs (AMD EPYC).", "BoltzTraP2, band interpolation and Boltzmann transport (4 atoms, 8 bands, 219 irreducible k-points): 15 s on 4 vCPUs (AMD EPYC).", "BoltzTraP2, band interpolation and search for valleys (4 atoms, 8 bands, 219 irreducible k-points): 14 s on 4 vCPUs (AMD EPYC).", "Together these used 54 vCPU-minutes."]}}